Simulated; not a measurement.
{"formula": "Ti2O3F", "space_group": "Pnnm", "property": "effective masses", "method": {"name": "r²SCAN+U without spin–orbit coupling or phonons, as the bare bands' conductivity masses, averaged over each edge's carriers at 300 K", "program": "The DFT code and BoltzTraP2 26.3.1", "known_error": "We have no test on magnets, whose masses depend strongly on the functional and the U."}, "notes": ["A carrier's mass is the harmonic mean over directions.", "The distance to the next band is the least at one k-point, among the states within 0.1 eV of the edge.", "The moments are held in their order, which a real crystal may have lost at 300 K. Another order, even of nearly the same energy, can halve or double a heavy mass.", "These masses can depend strongly on the U, and with the same U two codes differed by a quarter in one of our tests. Real carriers in such a crystal may hop as small polarons, which are left out.", "The remaining notes are on the crystal's structure and ground state.", "r²SCAN+U can choose the wrong magnetic order, or give one to a crystal that really has none."], "caution": "Some of these results are doubtful; see the notes after them.", "structure": {"cell": {"a": 4.742, "b": 9.047, "c": 2.959}, "sites": [["Ti", "4g", 0.3378, 0.3688, 0], ["O", "2a", 0, 0, 0], ["O", "4g", 0.3516, 0.7604, 0], ["F", "2c", 0, 0.5, 0]], "relaxed_in": "r²SCAN+U (U = 1.4 eV on Ti)", "starting_structure": "a calculated one from the Alexandria database"}, "values": {"electron_mass_mₑ": 1.4, "electron_masses_by_direction_mₑ": {"along a": 1.2, "along b": 1.5, "along c": 1.7}, "electron_density_of_states_mass_mₑ": 2.6, "effective_density_of_conduction_states_at_300_K_per_cm3": 1.1e+20, "distance_to_the_next_conduction_band_of_its_spin_eV": 0.0, "hole_mass_mₑ": 1.7, "hole_masses_by_direction_mₑ": {"along c": 0.6, "along b": 21, "along a": 43}, "hole_density_of_states_mass_mₑ": 6.1, "effective_density_of_valence_states_at_300_K_per_cm3": 3.8e+20, "distance_to_the_next_valence_band_of_its_spin_eV": 0.0}, "ground_state": {"method": "r²SCAN+U", "program": "dft", "energy_above_hull_meV_per_atom": 22, "magnetic_order": "antiferromagnetic"}, "notes_on_the_results": {"notes": ["Two bands of one spin meet at the conduction bottom, to within 5 meV.", "The gap of these bands, 0.58 eV, is well under HSE06's, 1.10, so their edges may be other states than the real ones, or have other shapes.", "The magnetic cell is twice as large as the crystal's primitive cell. That folds the bands, so the next band can be the same one, brought from another wavevector.", "The remaining notes are on the crystal's structure and ground state.", "Where a spin is spread over several atoms, as here, the gap in r²SCAN+U was mostly from a tenth to nearly all of HSE06's in our tests."]}, "run_times": {"this_property": ["r²SCAN+U single point with band energies, 5 runs (24 atoms, 150 k-points, spin-polarised): from 23 s (bands at 74 k-points) to 2.0 min (bands at 320 k-points) on 16 vCPUs (Intel Xeon), summing to 5.2 min.", "BoltzTraP2, band interpolation and Boltzmann transport (24 atoms, 16 bands, 589 irreducible k-points): 12 s on 4 vCPUs (AMD EPYC).", "Together these used 85 vCPU-minutes."]}}